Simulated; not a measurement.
{"subject": "Diffusion of one Mo adatom on W(110) with Mn in a quarter of its top layer", "series": ["Adatoms on W(110) with Mn in a quarter of its top layer, in which the adatom changes", "Mo adatoms on W(110), with a solute in a quarter of its top layer, in which the solute changes"], "substrate": "The cell has Mn₄W₆₀ and one adatom, in 10.93 × 10.93 Å at 109°, and is 22.2 Å high. It was cut from the bcc crystal (a = 3.154 Å in PBEsol), with close-packed rows along x, and its lowest 32 atoms are held. The added element's arrangement is a chosen model, p(2×2), and wasn't compared with others, such as mixed, clustered or misfitted ones. In PBEsol the slab's moments of over 0.3 μB are all parallel. The clean slab was relaxed in each semilocal method, also from one random shake, which found nothing lower by over 0.02 eV. No other reconstruction was tried, whatever the real face does.", "method": {"PBEsol": "Plane-wave PAW in the DFT code, with a cutoff of 420 eV (the middle of a smooth one), 3 × 3 k-points centred on Γ, Gaussian smearing of 0.15 eV extrapolated to zero, and a dipole correction. Spin is collinear, with a free moment. Each site and saddle is converged to 0.03 eV/Å on DFT's own forces, and each saddle's DFT curvature along its path is negative or nearly zero, unless a doubt says otherwise. Forces had an SCF tolerance of 1e-6 eV an atom, which is looser than the default. Each energy had the default, and the program's search for lower electronic states. In a magnetic slab that search keeps the order of the slab's moments.", "r²SCAN+rVV10": "Converged in the same way at its own lattice constant (+0.2%), with a cutoff of 510 eV. PBEsol's points didn't give its barriers, so it had a search of its own, from those paths.", "RPBE": "Converged in the same way at its own lattice constant (+1.4%), with a cutoff of 420 eV. Its points began at PBEsol's, and it had no search of its own for other sites or paths.", "search": "The learned potential PET-OMat-S v1.0.0, corrected to this case's 20 PBEsol points, proposed the structures. From 14 unlike places it found 2 sites and traced 5 paths between sites, and 6 exchanges with one surface atom, of which DFT followed the lowest if it came within about 0.6 eV of the hops. Every energy here is DFT's, but which sites a saddle joins, and the stability of each point in other directions, rest on that corrected potential. An exchange that DFT didn't follow can still end far below the adatom's lowest site.", "left_out": "The energies have no zero-point or thermal part, and no spin–orbit coupling. The cell is neutral, and the surface has no defects but those named."}, "known_errors": ["No measurement on a strained, capped, alloyed or partly covered metal was compared. Against 87 measured barriers on flat faces, mostly of metals, r²SCAN+rVV10's median error is 26% (0.08 eV), more often too high than too low, which misses our mark of 20%. Between cases that share an adatom or a substrate and differ by over 0.1 eV, it has the right order in 169 of 186 pairs, with a mean error of 47% of the mean difference. The measurements have errors too, and those of different laboratories sometimes differ severalfold. On the 67 that all three have, the median errors are 25% in r²SCAN+rVV10, 26% in PBEsol and 19% in RPBE.", "Against 26 measured adsorption energies of metal atoms, nearly all on metals, r²SCAN+rVV10's median error is 26% (0.53 eV; always guessing the measured median gives 15%), and it binds too strongly in 21. That misses our mark of 10%.", "A harder search from other starts, begun on another potential, was made for 24 random cases of this sort. It changed none of 31 barriers by over 0.03 eV, and 2 more had a value in only one of the searches. Rearranged structures are only met by chance, and it met one over 0.1 eV below the usual search's lowest in 1 of those cases. In one its lowest site was 1.6 eV (20%) higher.", "In 15 random cases on flat metals, two more layers with a finer k-mesh and more vacuum changed barriers by a mean of 0.01 eV (2% of their mean size) and at most 0.03 eV, and adsorption energies by a mean of 0.04 eV (1% or less of their mean size) and at most 0.14 eV. In 1 case the larger cell gave no barrier. In one more the two cells' lowest sites were unlike structures, 2.8 eV apart.", "In 11 random cases on flat metals, a wider cell changed barriers by a mean of 0.01 eV (3% of their mean size) and at most 0.07 eV, and adsorption energies by a mean of 0.04 eV (1% of their mean size) and at most 0.11 eV. In one more the two cells' lowest sites were unlike structures, 1.1 eV apart."], "meanings": "An adsorption energy is from the clean slab and the free atom, and is negative where the atom binds. A barrier for hopping is the highest saddle on the lowest route that was found from the adatom's lowest site to a copy of it, less that site's energy. A structure counts as rearranged, and not as a site, if an atom of the slab has left its place, or if the adatom lies over 2 Å below where it would touch the slab from above (by covalent radii).", "energies_eV": {"barrier for hopping, in the easiest direction": {"PBEsol": 1.377, "r²SCAN+rVV10": 0.813, "RPBE": 1.009}, "adsorption energy": {"PBEsol": -6.57, "r²SCAN+rVV10": -5.082, "RPBE": -5.12}}, "agreement_between_methods": ["The barrier for hopping spans 0.564 eV among these 3 methods, or 53% of their mean size.", "The adsorption energy spans 1.488 eV among these 3 methods, or 27% of their mean size.", "They agree on the sign of each energy that more than one of them gives."], "rates_per_second": {"about": "At 25, 100, 250 and 400 °C, for crossing one copy of that saddle from the site that its barrier counts from, by transition-state theory with no tunnelling or recrossing. Every method takes PBEsol's prefactors, which treat the adatom alone, on a held slab, as a quantum harmonic oscillator. The prefactors haven't been checked against measurements, and an error of 0.1 eV in a barrier changes a rate 49-fold at 25 °C and 5.6-fold at 400 °C.", "hopping, in the easiest direction": {"prefactor": "2.3e12, 2.3e12, 2.3e12, 2.3e12 (from vibrations of 2.9, 3.7 and 6.9 THz at the site, and 4.3 and 7.4 THz across the saddle)", "PBEsol": "1.2e-11, 5.9e-7, 1.3e-1, 1.1e2", "r²SCAN+rVV10": "4.2e-2, 2.4e1, 3.4e4, 1.9e6", "RPBE": "2.0e-5, 5.5e-2, 4.4e2, 6.5e4", "fastest_over_slowest": "3.4e9, 4.1e7, 2.7e5, 1.7e4"}}, "routes_in_PBEsol": {"barrier for hopping, in the easiest direction": "Routes of this height span the whole plane. On the corrected potential one of them has 2 moves, of 1.5 and 4.0 Å, and advances by (-1.8, 5.2) Å."}, "sites_and_saddles_in_PBEsol": {"lowest site": {"place": "0.4 Å from a long bridge (the lattice's own site)", "nearest_neighbours_A": "1 Mn at 2.18, 1 W at 2.57, 2 W at 2.67", "height_over_the_clean_slab's_outermost_atom_A": 1.58, "most_displaced_atom_of_the_slab": "Mn, by 0.16 Å", "adatom's_Bader_charge_e": -0.05, "adatom's_Hirshfeld_moment_muB_along_the_top_layer's": 0.01, "change_in_the_work_function_eV": -0.37, "atoms_around_the_adatom_A": "Mo 0.00 0.00 0.00; Mn -0.76 -1.08 -1.73; W 1.18 1.67 -1.55; W -1.54 1.57 -1.51; W 1.99 -0.93 -1.51; W 0.23 0.33 -3.70; W -3.35 -0.95 -1.57; W 0.22 -3.48 -1.57"}, "saddle of the hop": {"energy_over_the_lowest_site_eV": 1.377, "place": "a short bridge", "nearest_neighbours_A": "1 W at 2.34, 1 W at 2.38", "height_over_the_clean_slab's_outermost_atom_A": 1.86, "most_displaced_atom_of_the_slab": "Mn, by 0.12 Å", "adatom's_Bader_charge_e": -0.05, "adatom's_Hirshfeld_moment_muB_along_the_top_layer's": 0.0, "change_in_the_work_function_eV": -0.38, "adatom's_rough_share_of_the_motion_along_the_path": 0.93, "atoms_around_the_adatom_A": "Mo 0.00 0.00 0.00; W 0.56 -1.33 -1.84; W -0.36 1.41 -1.88; Mn -2.13 -1.22 -1.84; W 2.33 1.26 -1.79; W -3.08 1.34 -1.83; Mn 3.32 -1.28 -1.93"}, "other site 1": {"energy_over_the_lowest_site_eV": 0.292, "place": "0.5 Å from a threefold site", "nearest_neighbours_A": "1 Mn at 2.12, 2 W at 2.55", "height_over_the_clean_slab's_outermost_atom_A": 1.65, "most_displaced_atom_of_the_slab": "Mn, by 0.16 Å", "adatom's_Bader_charge_e": 0.02, "adatom's_Hirshfeld_moment_muB_along_the_top_layer's": -0.01, "change_in_the_work_function_eV": -0.33, "atoms_around_the_adatom_A": "Mo 0.00 0.00 0.00; Mn 0.89 -0.63 -1.82; W -0.13 1.98 -1.60; W -1.91 -0.54 -1.60; W 2.59 2.00 -1.63; W -1.02 -3.11 -1.63; W -2.87 2.03 -1.62; W 1.70 -3.09 -1.62; W 3.48 -0.57 -1.62; W -1.02 0.72 -3.79"}}, "in_the_other_searches": {"r²SCAN+rVV10": {"lowest site": {"place": "0.2 Å from a long bridge (the lattice's own site)", "nearest_neighbours_A": "2 W at 2.43, 1 W at 2.69", "size_of_the_adatom's_moment_muB": 0.09}, "saddle of the easiest hop": {"place": "0.2 Å from a short bridge", "nearest_neighbours_A": "1 W at 2.36, 1 W at 2.40", "size_of_the_adatom's_moment_muB": 0.07}}}, "clean_surface": {"work_function_eV": {"PBEsol": 4.8, "r²SCAN+rVV10": 4.88, "RPBE": 4.57}, "top_layer's_d_band_centre_from_the_Fermi_level_eV": {"PBEsol": {"Mn": -0.4, "W": -0.0}}, "largest_Hirshfeld_moment_of_an_atom_muB": {"PBEsol": 2.34, "r²SCAN+rVV10": 3.53, "RPBE": 2.98}}, "free_atom": {"moment_muB": {"PBEsol": 6.0, "r²SCAN+rVV10": 6.0, "RPBE": 6.0}}, "run_times": ["r²SCAN+rVV10 relaxation of a bulk metal in the DFT code (1 atoms): 9 s on 8 vCPUs (AMD EPYC).", "r²SCAN+rVV10 relaxation of a clean slab (64 atoms): 446 s on 16 vCPUs (AMD EPYC).", "PBEsol relaxation of a bulk metal in the DFT code (1 atoms): 8 s on 8 vCPUs (AMD EPYC).", "PBEsol relaxation of a clean slab, 2 runs (64 atoms): 62 to 636 s each on 16 vCPUs (AMD EPYC, Intel Xeon).", "search for sites and paths on the learned potential PET-OMat-S v1.0.0 (65 atoms): 281 s on 8 vCPUs (Intel Xeon).", "PBEsol single points that steer the search in the DFT code, 7 runs (65 atoms): 164 to 1,355 s each on 16 vCPUs (AMD EPYC, Intel Xeon).", "search for sites and paths on the learned potential PET-OMat-S v1.0.0, corrected to the DFT points so far, 6 runs (65 atoms): 110 to 519 s each on 8 vCPUs (AMD EPYC).", "PBEsol points that settle a minimum, and its search for lower states, in the DFT code, 2 runs (65 atoms): 687 to 1,591 s each on 16 vCPUs (AMD EPYC, Intel Xeon).", "PBEsol points that settle a saddle, and its search for lower states, in the DFT code (65 atoms): 1,819 s on 16 vCPUs (Intel Xeon).", "PBEsol single point of a clean slab, with the search for lower states, in the DFT code (64 atoms): 687 s on 16 vCPUs (Intel Xeon).", "PBEsol states of a free atom in the DFT code (1 atoms): 10 s on 8 vCPUs (AMD EPYC).", "PBEsol single points for the adatom's vibrations in the DFT code, 2 runs (65 atoms): 476 to 679 s each on 16 vCPUs (AMD EPYC).", "r²SCAN+rVV10 single point of a clean slab, with the search for lower states, in the DFT code (64 atoms): 467 s on 16 vCPUs (AMD EPYC).", "r²SCAN+rVV10 states of a free atom in the DFT code (1 atoms): 32 s on 8 vCPUs (AMD EPYC).", "r²SCAN+rVV10 points that settle a minimum, and its search for lower states, in the DFT code, 2 runs (65 atoms): 1,227 to 2,667 s each on 16 vCPUs (AMD EPYC).", "r²SCAN+rVV10 points that settle a saddle, and its search for lower states, in the DFT code (65 atoms): 2,507 s on 16 vCPUs (Intel Xeon).", "r²SCAN+rVV10 single points that steer the search in the DFT code, 3 runs (65 atoms): 357 to 1,380 s each on 16 vCPUs (AMD EPYC 9755, Intel Xeon).", "RPBE relaxation of a bulk metal in the DFT code (1 atoms): 7 s on 8 vCPUs (AMD EPYC).", "RPBE relaxation of a clean slab, 2 runs (64 atoms): 50 to 989 s each on 16 vCPUs (AMD EPYC).", "RPBE single point of a clean slab, with the search for lower states, in the DFT code (64 atoms): 824 s on 16 vCPUs (Intel Xeon).", "RPBE states of a free atom in the DFT code (1 atoms): 9 s on 8 vCPUs (AMD EPYC).", "RPBE points that settle a minimum, and its search for lower states, in the DFT code, 2 runs (65 atoms): 1,464 to 1,570 s each on 16 vCPUs (AMD EPYC, AMD EPYC 9755).", "RPBE points that settle a saddle, and its search for lower states, in the DFT code (65 atoms): 1,796 s on 16 vCPUs (Intel Xeon)."]}